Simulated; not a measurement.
{"formula": "Bi5Nb3O15", "space_group": "Pnc2", "property": "refractive index and optical absorption", "method": {"name": "r²SCAN+rVV10 by independent particles, moved to HSE06's gap, without excitons, local fields, phonons or spin–orbit coupling", "program": "dft", "known_error": "In our tests on 54 crystals with direct gaps over 1.2 eV, it missed the refractive index measured below the gap by 3% on average, while Abbe numbers were about a quarter too high, and absorption near the edge was often only half the measured."}, "notes": ["Local fields would lower the index and the absorption most for light polarised perpendicular to its layers. In our tests on four layered semiconductors, that index less the one within the layers was 0.2 to 0.6 too high, so a large birefringence may be half the real one, and a small one many times too small or of the wrong sign. If p, d or f levels of Bi form a band edge, spin–orbit coupling mixes them, which can brighten a weak or forbidden transition, though not one that parity forbids, and can shrink the spread between polarisations.", "The onsets share the error of HSE06's gap. In our tests on 25 oxides of early transition metals to which it gave 2 to 4 eV, HSE06 missed the measured gap, mostly an edge of absorption, by 0.4 eV on average, and was usually too wide.", "The remaining notes are on the crystal's structure and ground state.", "A crystal with this formula and space group has been made, but this one began from another, predicted structure, and needn't have the same arrangement of atoms.", "The gap in r²SCAN+rVV10 is typically 20 to 30% too narrow, by our tests."], "caution": "Some of these results are doubtful; see the notes after them.", "values": {"refractive_index_at_long_wavelengths": 2.31, "electronic_permittivity": 5.35, "refractive_index_at_589_nm": 2.39, "refractive_index_at_589_nm_by_polarisation": {"along a": 2.38, "along b": 2.43, "along c": 2.37}, "birefringence_at_long_wavelengths": 0.051, "birefringence_at_589_nm": 0.062, "abbe_number": null, "onset_of_direct_absorption_at_1_per_μm_eV": 4.02, "onset_above_band_gap_eV": 1.46, "onset_of_direct_absorption_at_10_per_μm_eV": 4.74, "direct_absorption_at_589_nm_per_μm": 0, "efficiency_of_an_ideal_solar_cell_0.5_μm_thick_by_direct_absorption_percent": 0.9}, "structure": {"cell": {"a": 21.429, "b": 5.459, "c": 5.53}, "sites": [["Bi", "2a", 0, 0, 0], ["Bi", "4c", 0.257, 0.0097, 0.0581], ["Bi", "4c", 0.3765, 0.5207, 1.0155], ["Nb", "2b", 0.5, 0, 0.0751], ["Nb", "4c", 0.1093, 0.0004, 0.5808], ["O", "2a", 0, 0, 0.6177], ["O", "4c", 0.0885, 0.2447, 0.8528], ["O", "4c", 0.0904, 0.7288, 0.3682], ["O", "4c", 0.1919, 0.0082, 0.5864], ["O", "4c", 0.3063, 0.7495, 0.3251], ["O", "4c", 0.3084, 0.2444, 0.3134], ["O", "4c", 0.4117, 0.5922, 0.6356], ["O", "4c", 0.4804, 0.2459, 0.3635]], "relaxed_in": "r²SCAN+rVV10", "starting_structure": "a calculated one from the Alexandria database"}, "ground_state": {"method": "r²SCAN+rVV10", "program": "dft", "energy_above_hull_meV_per_atom": 14, "magnetic_order": "none"}, "notes_on_the_results": {"notes": ["Every transition is moved up by 0.84 eV, which makes the least direct gap 2.56 eV, as in HSE06. That is also its band gap.", "The transition across r²SCAN+rVV10's least direct gap, at Γ, is forbidden or nearly so: its Kane energy 2|p|²/m is under 0.01 eV. The first transition at that point whose mean Kane energy is 1 eV or more lies 1.88 eV higher.", "Direct absorption that is under 1 per μm, but can still matter in a thick piece, begins at the least direct gap of 2.56 eV.", "Some polarisation reaches 1 per μm at 3.33 eV, and at 4.26 eV all of them do, a spread of 0.93 eV. By axis, it is first reached at 3.33 eV along a, 4.23 eV along b and 4.26 eV along c. In between, the strongest absorption falls back to 0.96 per μm, at 3.44 eV.", "Up to 10 eV, the mean ε₂, smoothed by 0.1 eV, has a peak of 9.4 at 6.6 eV.", "The mean index rises by 0.0616 from 656 to 486 nm, for an Abbe number of 22.6, which doesn't count, since the crystal absorbs at or near those wavelengths.", "Sunlight (AM1.5G) offers 5.6 mA/cm² above the band gap of 2.56 eV, of which a film 500 nm thick on a mirror, with no reflection at its front, absorbs 0.5. With only the radiative loss of a perfect absorber with that gap, a film's efficiency would be 0.9%.", "Spin–orbit coupling, which is left out, widens the least direct gap by 0.11 eV, and may move the onsets by as much."]}, "run_times": {"this_property": ["HSE06 single point with band energies (46 atoms, 18 k-points, bands at 7 k-points): 78 s on 32 vCPUs (AMD EPYC).", "r²SCAN+rVV10 single point with independent-particle optics (46 atoms, 24 k-points, 12-point k-mesh for the optics, 372 bands, k·p interpolation between the k-points): 1.7 min on 16 vCPUs (AMD EPYC).", "r²SCAN+rVV10 single point with independent-particle optics (46 atoms, 24 k-points, 1 k-point for the optics, 95 empty bands): 58 s on 16 vCPUs (AMD EPYC).", "Together these used 84 vCPU-minutes."]}}